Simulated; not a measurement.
{"formula": "Zn4V2O9", "space_group": "P2_1", "property": "vacancy", "of": {"defect": "V vacancy", "site": ["V", "2a", 0.4678, 0.6776, 0.9696], "charge": 0}, "method": {"name": "r²SCAN supercell, relaxed in a fixed cell", "program": "dft", "known_error": "In 25 pure metals the vacancy's energy was 0.3 eV from the measured one on average and up to 1.1 eV off, and five vacancies other than O's in compounds with a gap were 0.2 to 1.1 eV too low; no alloy or metallic compound was checked, and of magnetic compounds only two oxides, whose O vacancies were 0.3 and 0.9 eV too high."}, "notes": ["It is in a supercell of 120 atoms that repeats every 10.4 Å.", "In the compound the chemical potential of V is at most its element's, and wherever it is lower, the vacancy costs less by as much.", "Only the neutral defect was calculated, though in a crystal with a gap a charged one may cost less.", "An element's sites are numbered in the order in which the structure lists them.", "The remaining notes are on the crystal's structure and ground state.", "In our tests on thirteen oxides of pentavalent V, the gap in r²SCAN was from 13% narrower than the measured one to 30% wider, and more often wider."], "structure": {"cell": {"a": 9.668, "b": 8.135, "c": 10.326, "beta": 117.27}, "sites": [["Zn", "2a", 0.0635, 0, 0.2366], ["Zn", "2a", 0.0664, 0.3882, 0.2273], ["Zn", "2a", 0.1936, 0.7517, 0.0823], ["Zn", "2a", 0.2518, 0.0068, 0.7402], ["Zn", "2a", 0.2607, 0.3816, 0.7376], ["Zn", "2a", 0.285, 0.7031, 0.3885], ["Zn", "2a", 0.3976, 0.4536, 0.2069], ["Zn", "2a", 0.4403, 0.0301, 0.2824], ["V", "2a", 0.0425, 0.7037, 0.5565], ["V", "2a", 0.144, 0.1748, 0.0035], ["V", "2a", 0.3598, 0.1894, 0.5202], ["V", "2a", 0.4678, 0.6776, 0.9696], ["O", "2a", 0.0115, 0.1824, 0.0794], ["O", "2a", 0.0581, 0.878, 0.6616], ["O", "2a", 0.0796, 0.5307, 0.6683], ["O", "2a", 0.0716, 0.3144, 0.8707], ["O", "2a", 0.131, 0.1964, 0.6013], ["O", "2a", 0.1377, 0.9768, 0.9455], ["O", "2a", 0.1848, 0.718, 0.5096], ["O", "2a", 0.1863, 0.1892, 0.3658], ["O", "2a", 0.2214, 0.5411, 0.2342], ["O", "2a", 0.2591, 0.8911, 0.2555], ["O", "2a", 0.3205, 0.2277, 0.1486], ["O", "2a", 0.3456, 0.195, 0.8852], ["O", "2a", 0.3461, 0.6294, 0.0454], ["O", "2a", 0.3825, 0.3713, 0.6076], ["O", "2a", 0.3972, 0.0253, 0.6404], ["O", "2a", 0.4154, 0.8555, 0.878], ["O", "2a", 0.4482, 0.5263, 0.8454], ["O", "2a", 0.4987, 0.1765, 0.4597]], "relaxed_in": "r²SCAN", "starting_structure": "a measured one from the Crystallography Open Database"}, "values": {"formation_energy_with_its_atom_put_in_its_element_eV": 11.81, "the_same_with_no_atom_moved_eV": 16.76, "element_as": "bcc V (space group Im-3m)", "change_of_net_moment_muB": 1.0}, "ground_state": {"method": "r²SCAN", "program": "dft", "energy_above_hull_meV_per_atom": 8, "magnetic_order": "none"}, "notes_on_the_results": {"notes": ["Of the sites that DFT relaxed, the cheapest is V4.", "Relaxing moves the nearest atoms: 4 O by between 0.93 Å inwards and 0.34 Å outwards. That counts only the distance from the site, and the whole move is up to 1.66 Å. The distances that shorten by 0.4 Å or more, to under 3.6 Å, are 1 O–V from 2.74 to 1.75 Å, 1 O–O from 2.74 to 1.29 Å, 1 O–O from 2.81 to 1.41 Å, 1 V–Zn from 3.60 to 3.11 Å, 1 V–Zn from 3.80 to 3.27 Å, 1 O–Zn from 3.73 to 2.95 Å and 5 more, which may include new bonds. One further V atom moves by 0.7 Å.", "The crystal's gap in r²SCAN is 2.72 eV, and the vacancy leaves 1.0 empty states in it, about 1.5 eV above the valence band. Its filled levels lie up to about 0.3 eV above the valence band.", "A learned potential (PET-OMat) gave DFT its first guess. It also pushed the atoms around this vacancy to look for other minima, and the lowest that it reached in that way led DFT to a higher form. Six further starting structures for DFT, on one of the sites, had a new bond or two between the vacancy's anions. Those gave no clearly lower form. Also relaxed: V4 from a pushed guess, 0.10 eV higher (its largest move is O's 1.70 Å and its shortest new contact is O–O at 1.27 Å); V4 from the undistorted crystal, 1.18 eV higher (its largest move is O's 1.11 Å, its shortest new contact is O–O at 1.31 Å and its highest filled level lies about 1.2 eV above the valence band); V4 from a starting structure with bonded anions, 1.58 eV higher (its largest move is O's 1.89 Å, its shortest new contact is O–O at 1.28 Å and its highest filled level lies about 0.6 eV above the valence band); V4 from a starting structure with bonded anions, 1.62 eV higher. Further sites were relaxed only with that potential, which puts V1, V2 and V3 higher, though it can misrank them."]}, "run_times": {"this_property": ["The learned potential PET-OMat, relaxations of a supercell with a vacancy (119 atoms, 4 defect positions): 3.5 min on 16 vCPUs (Intel Xeon).", "r²SCAN relaxation in a fixed cell, 19 runs (4 k-points): from 62 s (120 atoms, 8 steps) to 3.2 min (119 atoms, spin-polarised, 11 steps) on 16 vCPUs (AMD EPYC), summing to 39 min.", "r²SCAN single point, 22 runs: from 35 s (60 atoms, 24 k-points) to 2.5 min (119 atoms, 12 k-points, spin-polarised) on 16 vCPUs (AMD EPYC), summing to 25 min.", "r²SCAN single point (60 atoms, 8 k-points): 36 s on 4 vCPUs (AMD EPYC).", "Together these used 18 vCPU-hours.", "Its runs, timed or not, include those on the perfect crystal, but not any shared ones behind its element's energy."]}}